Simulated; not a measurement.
{"material": "amorphous Al₀.₆Be₀.₄O₁.₁₁N₀.₁₂ on 4H-SiC", "family": "amorphous insulators on GaN and silicon carbide", "design": {"channel": "4H-SiC", "host": "Al", "guest": "Be", "share": 0.4, "nitrogen": 0.1}, "what": "one cell of amorphous Al₀.₆Be₀.₄O₁.₁₁N₀.₁₂", "formula": "Al36Be24N8O66", "method": "Quenched from the melt with the learned potential PET-MAD, which also gave the vibrations, and relaxed with its cell in r²SCAN (our DFT code). The gap with vibrations is from one snapshot, so its difference from the gap at rest is noisy. A gap is at Γ. It passes over one filled level for every 20 anions, and up to as many empty ones that are spread over fewer than ten atoms. The optical permittivity is from r²SCAN in VASP.", "check_against_measurements": {"summary": "Barriers for holes were compared with 18 photoemission values from three groups, mostly of simple oxides on GaN. A change of insulator within one group's values was 0.63 eV off, against 1.03 eV for predicting no change, but among the metal oxides alone it was hardly better than predicting no change. Barriers for electrons failed the same check (1.6 eV off, no better than no change), and oxynitrides, the interface's own dipole and the other properties are unchecked.", "properties": {"barrier for holes": {"bar": "missed, with an error in a change of 0.63 eV, where 0.5 was allowed and predicting no change gives 1.03", "least_change_taken_as_resolved": "0.65 eV"}}, "failed": {"barrier for electrons": "an error in a change of 1.63 eV, against a bar of 0.50 and 1.60 for predicting no change"}}, "known_limit": "Against 12 measured cases on GaN and SiC, ten of this method's conduction edges were within about 0.8 eV, as often high as low. MgO's was about 3 eV too low, and that of an oxide of Al and Ti 1.5 eV too high. So a change in the barrier for electrons between insulators was no better than predicting none.", "caveats": ["By our own rule, a cell is partly crystallised if its cations' strongest Bragg peak is over half a perfect crystal's. Glassy ones have 0.15 to 0.4 of it, and some lie between.", "The hybrid's gaps of these glasses can miss those of real films by about 2 eV either way. Silica's is 9.9 eV against a measured 8.9 (Afanas'ev and Stesmans, 2000), and MgO's barriers on GaN are 2.3 eV for holes and 0.1 for electrons, against a measured 1.2 and 2.8 (Supardan and colleagues, 2019)."], "quench_ps": 14.7, "partly_crystallised": false, "density_g_cm3": 2.557, "optical_permittivity_zz": 2.67, "gap_ev": {"r2scan": 4.189, "hse06": 5.164, "dielectric_dependent_pbe0": 7.071, "dielectric_dependent_pbe0_with_vibrations": 6.58}, "cations": {"Al": {"anions_around": 4.111, "median_bond_angstrom": 1.795}, "Be": {"anions_around": 3.375, "median_bond_angstrom": 1.594}}, "largest_force_left_ev_angstrom": 0.049, "structure_from_learned_potential": {"lattice_angstrom": [[11.539, 0.0, 0.0], [0.0, 11.539, 0.0], [0.0, 0.0, 11.539]], "sites_fractional": [["Al", 0.6077, 0.3543, 0.8408], ["O", 0.4315, 0.4943, 0.4811], ["O", 0.065, 0.6223, 0.0711], ["Be", 0.3919, 0.001, 0.4547], ["Al", 0.5301, 0.4567, 0.3656], ["O", 0.4912, 0.5702, 0.2626], ["O", 0.2975, 0.0166, 0.5466], ["N", 0.8514, 0.7288, 0.1635], ["O", 0.8409, 0.0238, 0.5084], ["O", 0.4442, 0.3272, 0.3445], ["Al", 0.1201, 0.5155, 0.7295], ["O", 0.3437, 0.4131, 0.1371], ["Be", 0.7602, 0.2442, 0.0061], ["Al", 0.1582, 0.9644, 0.5043], ["Al", 0.3721, 0.7933, 0.0038], ["O", 0.4594, 0.2345, 0.1041], ["Be", 0.1297, 0.7039, 0.4184], ["Be", 0.1542, 0.0753, 0.8793], ["Al", 0.8028, 0.0233, 0.3615], ["O", 0.7078, 0.6515, 0.9586], ["Be", 0.7832, 0.9519, 0.7667], ["Al", 0.4069, 0.3451, 0.9955], ["O", 0.1498, 0.8141, 0.4913], ["O", 0.8981, 0.9499, 0.266], ["Be", 0.0206, 0.5515, 0.9643], ["Al", 0.3105, 0.1026, 0.6787], ["N", 0.7191, 0.1384, 0.0837], ["Al", 0.5605, 0.1274, 0.07], ["Be", 0.3763, 0.3597, 0.464], ["N", 0.3285, 0.7041, 0.6334], ["Al", 0.1758, 0.2355, 0.0827], ["O", 0.4687, 0.8197, 0.2821], ["O", 0.1335, 0.9968, 0.3454], ["O", 0.5932, 0.7191, 0.4155], ["O", 0.9341, 0.7634, 0.9187], ["Al", 0.7711, 0.1318, 0.6039], ["O", 0.4715, 0.1075, 0.6902], ["Be", 0.5341, 0.1615, 0.8231], ["O", 0.3016, 0.9067, 0.0971], ["O", 0.8574, 0.3422, 0.477], ["O", 0.7009, 0.9157, 0.3183], ["Al", 0.9256, 0.3607, 0.0415], ["O", 0.4064, 0.284, 0.5735], ["O", 0.5171, 0.8398, 0.9894], ["O", 0.6814, 0.345, 0.9741], ["O", 0.5802, 0.0778, 0.9219], ["O", 0.1507, 0.0966, 0.0239], ["O", 0.8268, 0.044, 0.8654], ["Be", 0.0661, 0.1397, 0.6741], ["Al", 0.7934, 0.605, 0.0747], ["Al", 0.0354, 0.8915, 0.2816], ["N", 0.0477, 0.6585, 0.7037], ["N", 0.6851, 0.4102, 0.3691], ["Be", 0.5057, 0.6909, 0.3142], ["Al", 0.9825, 0.7533, 0.0697], ["Al", 0.0232, 0.824, 0.7907], ["O", 0.1517, 0.8643, 0.7095], ["Al", 0.9013, 0.6584, 0.2996], ["Al", 0.3715, 0.2893, 0.2208], ["Be", 0.6286, 0.4368, 0.0538], ["O", 0.6958, 0.0158, 0.6753], ["O", 0.2673, 0.038, 0.81], ["O", 0.7055, 0.8663, 0.8488], ["Be", 0.7226, 0.553, 0.6918], ["O", 0.6317, 0.2443, 0.7397], ["N", 0.5076, 0.4852, 0.0022], ["O", 0.7709, 0.1683, 0.325], ["Al", 0.5783, 0.8669, 0.3852], ["Al", 0.9242, 0.3463, 0.6162], ["O", 0.6697, 0.5603, 0.5657], ["O", 0.105, 0.4866, 0.8803], ["O", 0.2443, 0.1958, 0.22], ["Al", 0.5411, 0.2343, 0.6142], ["Al", 0.7257, 0.017, 0.9729], ["O", 0.516, 0.9575, 0.4936], ["Al", 0.1615, 0.9464, 0.0456], ["Al", 0.789, 0.7406, 0.8631], ["N", 0.8947, 0.2036, 0.6755], ["O", 0.8007, 0.6619, 0.7361], ["O", 0.3529, 0.6719, 0.0834], ["O", 0.6617, 0.2073, 0.5212], ["O", 0.7203, 0.904, 0.08], ["O", 0.9243, 0.5122, 0.248], ["Be", 0.9328, 0.9764, 0.6004], ["Be", 0.191, 0.486, 0.4005], ["O", 0.1691, 0.5137, 0.2795], ["Be", 0.7889, 0.8694, 0.196], ["O", 0.1947, 0.199, 0.6494], ["Al", 0.3268, 0.5668, 0.5665], ["Al", 0.1749, 0.7386, 0.627], ["N", 0.077, 0.3654, 0.0814], ["Be", 0.5874, 0.8989, 0.0819], ["Be", 0.7365, 0.2741, 0.4178], ["Be", 0.233, 0.0821, 0.2975], ["O", 0.2622, 0.4723, 0.676], ["Al", 0.4043, 0.7596, 0.7513], ["O", 0.1136, 0.9099, 0.9074], ["O", 0.4738, 0.2807, 0.8713], ["Al", 0.5811, 0.5826, 0.8975], ["Al", 0.4179, 0.5472, 0.1251], ["O", 0.704, 0.5038, 0.1433], ["Al", 0.0706, 0.5006, 0.1757], ["Be", 0.5683, 0.83, 0.8566], ["Al", 0.9127, 0.163, 0.8275], ["O", 0.5183, 0.6947, 0.8275], ["O", 0.0666, 0.8673, 0.1329], ["O", 0.9067, 0.9002, 0.711], ["O", 0.2565, 0.3062, 0.9654], ["Al", 0.2121, 0.3417, 0.6054], ["Be", 0.7792, 0.1933, 0.1949], ["O", 0.4994, 0.8799, 0.7412], ["Al", 0.5521, 0.9787, 0.6471], ["O", 0.8381, 0.3139, 0.1616], ["O", 0.6397, 0.4914, 0.7869], ["O", 0.8132, 0.6241, 0.4198], ["O", 0.0291, 0.7404, 0.3318], ["O", 0.8817, 0.257, 0.9424], ["Be", 0.1561, 0.3952, 0.9629], ["O", 0.0671, 0.3928, 0.6452], ["O", 0.0521, 0.0346, 0.5831], ["O", 0.19, 0.5984, 0.4794], ["Al", 0.4011, 0.9367, 0.2107], ["O", 0.8588, 0.4876, 0.6401], ["O", 0.0579, 0.1298, 0.8113], ["Al", 0.78, 0.4787, 0.4903], ["Be", 0.9139, 0.6102, 0.6851], ["Be", 0.2256, 0.9038, 0.8171], ["O", 0.3535, 0.024, 0.3268], ["O", 0.3117, 0.8074, 0.8661], ["Al", 0.7874, 0.4299, 0.249], ["Be", 0.6897, 0.6531, 0.4744], ["O", 0.5206, 0.0004, 0.1466], ["O", 0.2368, 0.3727, 0.4583], ["O", 0.8952, 0.508, 0.9978]]}, "structure_after_r2scan": {"lattice_angstrom": [[11.489, -0.018, 0.026], [-0.018, 11.557, -0.013], [0.026, -0.013, 11.522]], "sites_fractional": [["Al", 0.6074, 0.3536, 0.8405], ["O", 0.4316, 0.4941, 0.4804], ["O", 0.0651, 0.6223, 0.0705], ["Be", 0.393, 0.0033, 0.455], ["Al", 0.5304, 0.4571, 0.3647], ["O", 0.4908, 0.5701, 0.262], ["O", 0.2981, 0.0174, 0.547], ["N", 0.8509, 0.728, 0.1634], ["O", 0.8414, 0.0235, 0.5078], ["O", 0.445, 0.327, 0.3444], ["Al", 0.1207, 0.5163, 0.7287], ["O", 0.3434, 0.4121, 0.1374], ["Be", 0.7597, 0.2439, 0.0062], ["Al", 0.159, 0.9644, 0.5045], ["Al", 0.3711, 0.7928, 0.0043], ["O", 0.4594, 0.2343, 0.1041], ["Be", 0.1302, 0.7042, 0.4184], ["Be", 0.1538, 0.076, 0.8793], ["Al", 0.8026, 0.0228, 0.3609], ["O", 0.7072, 0.6514, 0.9588], ["Be", 0.7837, 0.952, 0.7667], ["Al", 0.4067, 0.3444, 0.9956], ["O", 0.1508, 0.8142, 0.4914], ["O", 0.8986, 0.9503, 0.2652], ["Be", 0.0211, 0.5527, 0.9628], ["Al", 0.3107, 0.1034, 0.6789], ["N", 0.7193, 0.1379, 0.0837], ["Al", 0.5603, 0.1265, 0.0706], ["Be", 0.3768, 0.3597, 0.4643], ["N", 0.3297, 0.7046, 0.6326], ["Al", 0.1749, 0.2358, 0.083], ["O", 0.4662, 0.8189, 0.2837], ["O", 0.1342, 0.9965, 0.3455], ["O", 0.592, 0.7185, 0.4163], ["O", 0.934, 0.7637, 0.9188], ["Al", 0.7713, 0.1317, 0.6034], ["O", 0.4718, 0.1072, 0.6901], ["Be", 0.5343, 0.1607, 0.8238], ["O", 0.3008, 0.9064, 0.0978], ["O", 0.8573, 0.3425, 0.4769], ["O", 0.7006, 0.9144, 0.3183], ["Al", 0.9254, 0.3615, 0.0408], ["O", 0.4069, 0.2845, 0.5738], ["O", 0.5172, 0.8382, 0.9912], ["O", 0.6806, 0.3439, 0.9741], ["O", 0.5796, 0.077, 0.9222], ["O", 0.1507, 0.0968, 0.0242], ["O", 0.827, 0.0443, 0.8651], ["Be", 0.0668, 0.1401, 0.6739], ["Al", 0.7928, 0.6042, 0.0742], ["Al", 0.0357, 0.8914, 0.2819], ["N", 0.048, 0.659, 0.7041], ["N", 0.685, 0.4094, 0.369], ["Be", 0.5036, 0.6905, 0.3153], ["Al", 0.983, 0.7533, 0.0693], ["Al", 0.0234, 0.8248, 0.7904], ["O", 0.1525, 0.8648, 0.7093], ["Al", 0.9014, 0.6586, 0.2998], ["Al", 0.3717, 0.2892, 0.2211], ["Be", 0.6277, 0.4358, 0.0536], ["O", 0.6963, 0.0155, 0.6752], ["O", 0.2676, 0.0387, 0.8101], ["O", 0.7057, 0.8659, 0.8488], ["Be", 0.7218, 0.5527, 0.6919], ["O", 0.6321, 0.2436, 0.7397], ["N", 0.5069, 0.4846, 0.0016], ["O", 0.7716, 0.1679, 0.3251], ["Al", 0.5774, 0.8659, 0.3858], ["Al", 0.9242, 0.3461, 0.6155], ["O", 0.6687, 0.5596, 0.5662], ["O", 0.1061, 0.4868, 0.8795], ["O", 0.2433, 0.1966, 0.2206], ["Al", 0.5414, 0.2342, 0.6144], ["Al", 0.7256, 0.0167, 0.9729], ["O", 0.5163, 0.958, 0.4942], ["Al", 0.161, 0.9469, 0.0461], ["Al", 0.7888, 0.7406, 0.8633], ["N", 0.8948, 0.2037, 0.6751], ["O", 0.7999, 0.6617, 0.7362], ["O", 0.3512, 0.6711, 0.0832], ["O", 0.6621, 0.2071, 0.5211], ["O", 0.7206, 0.9037, 0.0801], ["O", 0.9241, 0.5128, 0.2474], ["Be", 0.9335, 0.9764, 0.5998], ["Be", 0.1916, 0.4862, 0.4], ["O", 0.1694, 0.5142, 0.2791], ["Be", 0.7896, 0.8691, 0.1954], ["O", 0.1955, 0.2001, 0.6501], ["Al", 0.3278, 0.5678, 0.5659], ["Al", 0.1761, 0.7392, 0.6273], ["N", 0.0774, 0.3663, 0.0809], ["Be", 0.5873, 0.8977, 0.0838], ["Be", 0.7367, 0.2741, 0.4174], ["Be", 0.2331, 0.0835, 0.299], ["O", 0.2633, 0.4728, 0.6753], ["Al", 0.4049, 0.7594, 0.751], ["O", 0.1131, 0.9108, 0.9075], ["O", 0.4732, 0.2798, 0.8711], ["Al", 0.5803, 0.5826, 0.8973], ["Al", 0.4161, 0.547, 0.1248], ["O", 0.7037, 0.5023, 0.1428], ["Al", 0.071, 0.5012, 0.1753], ["Be", 0.5681, 0.8302, 0.8576], ["Al", 0.9123, 0.1638, 0.8272], ["O", 0.5187, 0.6946, 0.8273], ["O", 0.0663, 0.8671, 0.1331], ["O", 0.9068, 0.9, 0.7101], ["O", 0.2561, 0.3055, 0.9647], ["Al", 0.2131, 0.342, 0.6054], ["Be", 0.7786, 0.193, 0.1948], ["O", 0.4999, 0.88, 0.742], ["Al", 0.5523, 0.9786, 0.6477], ["O", 0.838, 0.3136, 0.1613], ["O", 0.6394, 0.4906, 0.7871], ["O", 0.8131, 0.6243, 0.4207], ["O", 0.0294, 0.7407, 0.3323], ["O", 0.8816, 0.258, 0.9419], ["Be", 0.1561, 0.3949, 0.9617], ["O", 0.0672, 0.3934, 0.6446], ["O", 0.0528, 0.0352, 0.5829], ["O", 0.1906, 0.5987, 0.4789], ["Al", 0.4001, 0.9363, 0.2115], ["O", 0.8588, 0.4874, 0.6404], ["O", 0.0579, 0.1311, 0.8112], ["Al", 0.7797, 0.4783, 0.4903], ["Be", 0.9138, 0.6106, 0.6854], ["Be", 0.226, 0.9044, 0.8174], ["O", 0.3541, 0.0258, 0.3272], ["O", 0.3116, 0.8076, 0.8662], ["Al", 0.7874, 0.4296, 0.2487], ["Be", 0.6885, 0.6526, 0.4752], ["O", 0.5201, 0.9997, 0.1472], ["O", 0.237, 0.3729, 0.4579], ["O", 0.8954, 0.508, 0.9969]]}, "run_times": ["r²SCAN and HSE06 on the channel's crystal in our DFT code (8 atoms): 8 s on 16 vCPUs (Intel Xeon).", "melt, quench and vibrations of the glass with PET-MAD, 6 runs (134 atoms): 3,129 to 3,821 s each on 4 vCPUs (AMD EPYC).", "r²SCAN relaxation of the glass in our DFT code, 6 runs (134 atoms): 123 to 584 s each on 16 vCPUs (Intel Xeon).", "levels of the glass in our DFT code, once with HSE06 and twice with dielectric-dependent PBE0, 6 runs (134 atoms): 179 to 458 s each on 16 vCPUs (Intel Xeon).", "melt and quench of the insulator on the channel with PET-MAD, 10 runs (307 atoms): 661 to 3,464 s each on 16 vCPUs (AMD EPYC, Intel Xeon).", "r²SCAN relaxation of the stack in our DFT code, 10 runs (403 atoms): 183 to 529 s each on 16 vCPUs (Intel Xeon)."]}